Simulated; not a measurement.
{"formula": "AgInBi", "space_group": "Immm", "property": "orbital make-up of the electronic states", "method": {"name": "r²SCAN+rVV10, with Löwdin's projections of the states", "program": "our DFT code", "known_error": "In our tests on 61 crystals, our DFT code and VASP agreed within 0.05 eV on a centre and 1 point on a share nine times in ten, but another choice of orbitals often changes a share by 10 to 60% of itself, and typically moves a centre by 0.1 eV, or by 0.3 for an early metal's d and 0.7 for a metal's p."}, "notes": ["Our DFT code projects the states on free atoms' orbitals, made orthogonal by Löwdin's method, and our own script averages over energy, so counts and shares are approximate.", "A shell's centre is the mean energy of the middle 80% of its filled states, over all its element's atoms, and its marks are the means around their 10% and 90% points. Its count includes its share of the bonds, so a formally empty shell has one too.", "Energies are from the Fermi level, and states are counted down to −12 eV, or −17 for In 5s, In 5p, Bi 6s and Bi 6p. A shell may have gaps between its marks, so its centre is a mean and needn't be a level. Weight in a distant band can pull a mark far out, and the centre too.", "Densities of states are of both spins, and are converged to about 5%, except beside narrow peaks and in dips. Those at the Fermi level are averaged over about 0.1 eV, so beside a steep edge they take in its tail.", "The rest of the states lies in shells that aren't named, such as most elements' outer s, or in no orbital, as between the atoms. Most metals' empty p shells aren't projected on, so their neighbours' counts and shares take in part of that weight.", "These states are calculated without spin–orbit coupling, which would split Bi 6p and In 5p."], "values": {"filled_shells": {"Ag 4d": {"electrons_per_atom": 9.8, "centre_eV": -5.3, "lower_mark_eV": -6.0, "upper_mark_eV": -4.4}, "In 5s": {"electrons_per_atom": 1.3, "centre_eV": -5.23, "lower_mark_eV": -8.0, "upper_mark_eV": -0.8}, "In 5p": {"electrons_per_atom": 2.0, "centre_eV": null, "lower_mark_eV": null, "upper_mark_eV": -0.7}, "Bi 6s": {"electrons_per_atom": 1.9, "centre_eV": -10.78, "lower_mark_eV": -12.1, "upper_mark_eV": -4.5}, "Bi 6p": {"electrons_per_atom": 3.2, "centre_eV": -2.75, "lower_mark_eV": -6.1, "upper_mark_eV": -0.5}}, "states_at_the_fermi_level_per_eV_per_atom": 0.42, "mean_states_per_eV_per_atom_in_ranges_from_the_fermi_level": {"−1.5 to 0 eV": 0.44, "−0.3 to 0 eV": 0.42, "0 to 0.3 eV": 0.39, "0 to 1.5 eV": 0.4}, "shares_at_the_fermi_level_percent": {"Bi 6p": 50, "In 5p": 20, "In 5s": 15, "Ag 4d": 5, "Bi 6s": 2, "the rest": 8}, "states_at_the_fermi_level_per_eV_per_atom_of_its_element": {"Ag 4d": 0.063, "In 5s": 0.18, "In 5p": 0.25, "Bi 6s": 0.028, "Bi 6p": 0.62}}, "structure": {"cell": {"a": 4.179, "b": 5.953, "c": 11.77}, "sites": [["Ag", "4i", 0, 0, 0.3776], ["In", "4g", 0, 0.243, 0], ["Bi", "4j", 0.5, 0, 0.2007]], "relaxed_in": "r²SCAN+rVV10", "starting_structure": "a calculated one from the Alexandria database"}, "ground_state": {"method": "r²SCAN+rVV10", "program": "our DFT code", "energy_above_hull_meV_per_atom": 105, "magnetic_order": "none"}, "notes_on_the_results": {"notes": ["Part of In 5p lies far down, among the s bands, which pull its lower mark down to −9.5 eV, and can pull its centre too, which comes out at −3.68 eV, so neither is given as a value.", "Within 1.5 eV of the Fermi level the density of states, per eV and atom and averaged over about 0.1 eV, is highest (0.48) at +1.35 eV. Within 1.5 eV of the Fermi level it is lowest (0.35) at +0.85 eV."]}, "run_times": {"this_property": ["Our DFT code, r²SCAN+rVV10 single point with density of states (6 atoms, 9×9×9 k-mesh, 17×17×17 k-mesh for the density of states): 35 s on 16 vCPUs (AMD EPYC)."]}}